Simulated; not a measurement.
{"formula": "LaMgPt", "space_group": "P-62m", "property": "surface energy and work function", "of": {"face": "(0 0 0 1)", "terminations": ["Mg3Pt2, with La3Pt at 2.09 Å beneath it as cut", "La3Pt, with Mg3Pt2 at 2.09 Å beneath it as cut"]}, "method": {"name": "r²SCAN on a slab", "program": "dft", "known_error": "In our r²SCAN tests, work functions were 0.2 eV too low on average and up to 0.7 (37 faces of 16 crystals), and five elements' mean surface energies within 21% of measurement; compounds' are untested."}, "notes": ["The surface stress is rough: in our test on one face of a metal, it went from 0.8 to 1.9 N/m with the mesh and the thickness.", "The cut breaks 17.7 La–Mg (3.40 to 3.46 Å), 11.8 La–Pt (3.11 Å) and 5.9 Mg–Pt (2.75 Å) bonds per nm², for the two new faces together.", "The slab's two sides differ, so its energy and stress are their means, and any pair of numbers is in the order of the terminations.", "The slab is bare and stoichiometric. A learned potential (PET-OMat) chose its cut and starting positions, from which r²SCAN relaxed it, with its middle held. A reconstruction may have been missed, and no other thickness was tried.", "The values leave out spin–orbit coupling."], "structure": {"cell": {"a": 7.653, "c": 4.175}, "sites": [["La", "3f", 0.4162, 0, 0], ["Mg", "3g", 0.7664, 0, 0.5], ["Pt", "1a", 0, 0, 0], ["Pt", "2d", "1/3", "2/3", 0.5]], "relaxed_in": "r²SCAN", "starting_structure": "a calculated one from the Open Quantum Materials Database", "slab": {"atoms": 27, "thickness_A": 12.5, "surface_cell": {"a": 7.65, "b": 7.65, "gamma": 120.0}}}, "values": {"mean_surface_energy_J_per_m2": 1.09, "work_function_eV": [3.47, 2.82], "mean_tensile_surface_stress_averaged_over_directions_N_per_m": 1.1, "outer_atoms_move_out_from_slab_middle_A": [{"Mg": 0.08, "Pt": -0.26}, {"La": -0.09, "Pt": -0.23}]}, "ground_state": {"method": "r²SCAN", "program": "dft", "energy_above_hull_meV_per_atom": 0, "magnetic_order": "none"}, "run_times": {"this_property": ["The learned potential PET-OMat, first guess at the structure, which DFT may not use (9 atoms): 7 s on 4 vCPUs (AMD EPYC).", "The learned potential PET-OMat, screening and relaxations of candidate slabs, 3 runs (at most 112 atoms): from 24 s (1 face) to 2.4 min (10 faces) on 16 vCPUs (AMD EPYC), summing to 3.4 min.", "r²SCAN relaxation in a fixed cell, 4 runs (cell with vacuum): from 27 s (27 atoms, 25 k-points, 4 steps) to 10 min (54 atoms, 18 k-points, 10 steps) on 16 vCPUs (Intel Xeon), summing to 13 min.", "r²SCAN single point, 5 runs: from 42 s (27 atoms, 64 k-points, cell with vacuum) to 6.6 min (54 atoms, 39 k-points, cell with vacuum) on 16 vCPUs (Intel Xeon), summing to 12 min.", "r²SCAN single point, 3 runs (9 atoms): from 42 s (1,024 k-points) to 2.3 min (1,040 k-points) on 4 vCPUs (Intel Xeon), summing to 5.2 min.", "Together these used 7.7 vCPU-hours.", "These runs were for 4 cuts of its faces together."]}}